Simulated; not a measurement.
{"formula": "C7H7N3O2S", "space_group": "P-1", "property": "electric field gradients and quadrupole couplings", "method": {"name": "r²SCAN+rVV10", "program": "dft", "known_error": "In our tests on 74 crystals, 83 quadrupole couplings of various elements lay typically 10% from the measured ones, and within 25% four times in five, though small ones can be far off."}, "notes": ["The gradients are for atoms at rest. Vzz is the tensor's principal value of largest size. A coupling is the size of eQVzz/h, for the isotope's tabulated quadrupole moment Q (Stone, IAEA, INDC(NDS)-0833, 2021). A site's number counts its element's sites in the structure's order.", "Our tests had no ²H, and no ¹⁴N in a molecule. Where water or a CH₃, NH₃ or NH₄ group turns, a measured coupling is an average, and can be far smaller."], "caution": "Some of these results are doubtful; see the notes after them.", "structure": {"cell": {"a": 7.244, "b": 8.528, "c": 7.662, "alpha": 72.07, "beta": 71.05, "gamma": 68.16}, "sites": [["C", "2i", 0.1801, 0.233, 0.2247], ["C", "2i", 0.2157, 0.261, 0.0281], ["C", "2i", 0.1925, 0.3517, 0.3052], ["C", "2i", 0.2549, 0.4142, 0.9127], ["C", "2i", 0.236, 0.501, 0.1883], ["C", "2i", 0.2644, 0.5344, -0.007], ["C", "2i", 0.2925, 0.095, 0.7846], ["H", "2i", 0.0981, 0.0706, 0.0435], ["H", "2i", 0.146, 0.1163, 0.3138], ["H", "2i", 0.1708, 0.3285, 0.4563], ["H", "2i", 0.2726, 0.4413, 0.7615], ["H", "2i", 0.2912, 0.6546, 0.9068], ["H", "2i", 0.4678, 0.8905, 0.4426], ["H", "2i", 0.5306, 0.1903, 0.7395], ["O", "2i", 0.2525, 0.5861, 0.4396], ["O", "2i", 0.2898, 0.7568, 0.1635], ["N", "2i", 0.1971, 0.1376, 0.9562], ["N", "2i", 0.2592, 0.6218, 0.2697], ["N", "2i", 0.4549, 0.1466, 0.6825], ["S", "2i", 0.2014, 0.9784, 0.7081]], "relaxed_in": "r²SCAN+rVV10", "starting_structure": "a measured one from the Crystallography Open Database"}, "values": {"sites": {"C1": {"Vzz_1e21_V_per_m2": 2.48, "asymmetry": 0.25}, "C2": {"Vzz_1e21_V_per_m2": -3.16, "asymmetry": 0.42}, "C3": {"Vzz_1e21_V_per_m2": 3.5, "asymmetry": 0.23}, "C4": {"Vzz_1e21_V_per_m2": 2.37, "asymmetry": 0.33}, "C5": {"Vzz_1e21_V_per_m2": -2.78, "asymmetry": 0.92}, "C6": {"Vzz_1e21_V_per_m2": 3.49, "asymmetry": 0.3}, "C7": {"Vzz_1e21_V_per_m2": 2.72, "asymmetry": 0.63}, "H1": {"Vzz_1e21_V_per_m2": 3.06, "asymmetry": 0.22, "isotope": "2H", "quadrupole_coupling_size_MHz": 0.212, "highest_NQR_line_MHz": 0.17}, "H2": {"Vzz_1e21_V_per_m2": 2.84, "asymmetry": 0.07, "isotope": "2H", "quadrupole_coupling_size_MHz": 0.196, "highest_NQR_line_MHz": 0.15}, "H3": {"Vzz_1e21_V_per_m2": 2.9, "asymmetry": 0.03, "isotope": "2H", "quadrupole_coupling_size_MHz": 0.2, "highest_NQR_line_MHz": 0.152}, "H4": {"Vzz_1e21_V_per_m2": 2.79, "asymmetry": 0.07, "isotope": "2H", "quadrupole_coupling_size_MHz": 0.193, "highest_NQR_line_MHz": 0.148}, "H5": {"Vzz_1e21_V_per_m2": 2.73, "asymmetry": 0.04, "isotope": "2H", "quadrupole_coupling_size_MHz": 0.189, "highest_NQR_line_MHz": 0.144}, "H6": {"Vzz_1e21_V_per_m2": 3.19, "asymmetry": 0.17, "isotope": "2H", "quadrupole_coupling_size_MHz": 0.22, "highest_NQR_line_MHz": 0.175}, "H7": {"Vzz_1e21_V_per_m2": 3.2, "asymmetry": 0.17, "isotope": "2H", "quadrupole_coupling_size_MHz": 0.221, "highest_NQR_line_MHz": 0.175}, "O1": {"Vzz_1e21_V_per_m2": -22.0, "asymmetry": 0.71, "isotope": "17O", "quadrupole_coupling_size_MHz": 13.6, "highest_NQR_line_MHz": 3.78}, "O2": {"Vzz_1e21_V_per_m2": -21.1, "asymmetry": 0.81, "isotope": "17O", "quadrupole_coupling_size_MHz": 13.0, "highest_NQR_line_MHz": 3.56}, "N1": {"Vzz_1e21_V_per_m2": -7.8, "asymmetry": 0.42, "Vzz_axis": "at 89° to the line to its nearest atom, an H", "isotope": "14N", "quadrupole_coupling_size_MHz": 3.85, "highest_NQR_line_MHz": 3.29}, "N2": {"Vzz_1e21_V_per_m2": -2.37, "asymmetry": 0.39, "Vzz_axis": "at 60° to its shortest bond (to O)", "isotope": "14N", "quadrupole_coupling_size_MHz": 1.17, "highest_NQR_line_MHz": 0.994}, "N3": {"Vzz_1e21_V_per_m2": -6.59, "asymmetry": 0.43, "Vzz_axis": "at 84° to the line to its nearest atom, an H", "isotope": "14N", "quadrupole_coupling_size_MHz": 3.26, "highest_NQR_line_MHz": 2.8}, "S": {"Vzz_1e21_V_per_m2": 20.9, "asymmetry": 0.51, "isotope": "33S", "quadrupole_coupling_size_MHz": 35.0, "highest_NQR_line_MHz": 18.2}}}, "ground_state": {"method": "r²SCAN+rVV10", "program": "dft", "energy_above_hull_meV_per_atom": 325, "magnetic_order": "none"}, "notes_on_the_results": {"notes": ["By Löwdin's projections, N1's p orbital along the axis of Vzz holds 1.59 electrons, and the two across it 1.23 each on average; N2's p orbital along the axis of Vzz holds 1.13 electrons, and the two across it 1.06 each on average; N3's p orbital along the axis of Vzz holds 1.61 electrons, and the two across it 1.29 each on average. These counts move charge from anions to cations, so they compare only between sites with like neighbours, and to about 0.03 electron. In our tests such counts followed large changes of a gradient, but not always those of about 10%.", "Where the asymmetry is near 1, Vzz's sign and axis say little.", "The remaining notes are on the crystal's structure and ground state.", "Its volume ends 9% smaller and its cell's a ends 11% shorter than in the measured structure from which it began. The calculation leaves out thermal and zero-point expansion.", "In our tests on crystals of molecules, so narrow a gap in r²SCAN+rVV10 was typically 25 to 40% narrower than HSE06's, which may itself be too narrow."]}, "run_times": {"this_property": ["r²SCAN+rVV10 single point with electric field gradients (40 atoms, 100 k-points): 23 s on 16 vCPUs (AMD EPYC).", "r²SCAN+rVV10 single point (40 atoms, 100 k-points): 29 s on 16 vCPUs (AMD EPYC).", "Together these used 14 vCPU-minutes."]}}